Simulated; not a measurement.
{"formula": "Li2CuCo2O6", "space_group": "C2/m", "property": "refractive index and optical absorption", "method": {"name": "r²SCAN+U by independent particles, moved to HSE06's gap, without excitons, local fields, phonons or spin–orbit coupling", "program": "dft", "known_error": "In our test on pyrite, in which so large a shift was set by d levels, this method put the edge of absorption over 1 eV too high."}, "notes": ["The onsets share the error of HSE06's gap. In our tests on nine magnetic oxides of copper, HSE06's gap was always wider than the measured one, by 1.4 eV on average.", "The remaining notes are on the crystal's structure and ground state.", "r²SCAN binds monovalent Cu in oxides too weakly against divalent Cu and the metal, by about 0.1 eV for each Cu atom in our test against measurement. So it makes Cu₂O unstable against CuO and Cu, though the real one is stable.", "r²SCAN+U can choose the wrong magnetic order, or give one to a crystal that really has none."], "caution": "Some of these results are doubtful; see the notes after them.", "structure": {"cell": {"a": 4.833, "b": 8.527, "c": 4.993, "beta": 107.81}, "sites": [["Li", "4g", 0, 0.1664, 0], ["Cu", "2c", 0, 0, 0.5], ["Co", "4h", 0, 0.3335, 0.5], ["O", "4i", 0.2577, 0, 0.2931], ["O", "8j", 0.2316, 0.1749, 0.7133]], "relaxed_in": "r²SCAN+U (U = 2.3 eV on Co)", "starting_structure": "a calculated one, made by putting other elements into a structure from the Materials Project or the Crystallography Open Database and relaxing it with the learned potential PET-OMat"}, "values": {"refractive_index_at_long_wavelengths": 2.87, "electronic_permittivity": 8.25, "refractive_index_at_589_nm": 3.2, "refractive_index_at_589_nm_by_polarisation": {"perpendicular to the ab plane": 1.87, "along b": 3.95, "along a": 3.47}, "birefringence_at_long_wavelengths": 0.736, "birefringence_at_589_nm": 2.078, "abbe_number": null, "onset_of_direct_absorption_at_1_per_μm_eV": 1.51, "onset_above_band_gap_eV": 0.14, "onset_of_direct_absorption_at_10_per_μm_eV": 1.72, "direct_absorption_at_589_nm_per_μm": 37, "efficiency_of_an_ideal_solar_cell_0.5_μm_thick_by_direct_absorption_percent": 29.4}, "ground_state": {"method": "r²SCAN+U", "program": "dft", "energy_above_hull_meV_per_atom": 58, "magnetic_order": "antiferromagnetic"}, "notes_on_the_results": {"notes": ["The shift to HSE06's gap, of 0.83 eV, is probably set by d or f levels. It would then be false for the other transitions, and this spectrum far from the real one.", "Every transition is moved up by 0.83 eV, which makes the least direct gap 1.40 eV, as in HSE06. The band gap in HSE06 is 1.37 eV, and without phonons nothing is absorbed between the two.", "The transition across r²SCAN+U's least direct gap is forbidden or nearly so: its Kane energy 2|p|²/m is under 0.01 eV. No transition at that point up to 3.0 eV higher has a mean Kane energy of 1 eV.", "Some polarisation reaches 1 per μm at 1.43 eV, and at 1.58 eV all of them do, a spread of 0.15 eV. The first polarisation lies along b and the last at 50° from c, 90° apart.", "Up to 8 eV, the mean ε₂, smoothed by 0.1 eV, has peaks of 12 at 2.0 eV, 5.5 at 3.0 eV and 8.7 at 5.2 eV.", "Light of 589 nm lies above the direct gap, so the index there is the real part of a complex one, which we haven't tested and which can change fast with the wavelength. The mean index doesn't rise from 656 nm to 486, where it is 4.13 and 2.34, so it has no Abbe number.", "Sunlight (AM1.5G) offers 34.1 mA/cm² above the band gap of 1.37 eV, of which a film 500 nm thick on a mirror, with no reflection at its front, absorbs 29.9. With only the radiative loss of a perfect absorber with that gap, a film's efficiency would be 29.4%. That is as uncertain as the absorption near the edge.", "The shift exceeds the gap that it corrects, so the strength of the absorption near the edge is uncertain. Where that absorption is strong, the index is uncertain too, even at long wavelengths. In a magnet one shift for all transitions is crude, and those within an ion's own shell, which colour many such crystals, are missing.", "If this gap lies between the filled and the empty d levels of Co, HSE06 may overstate it, since in pyrite it sets such levels over 1 eV farther apart than GW does (Zhang and Jiang, 2021, Front. Chem. 9, 747972). The onsets would then be too high, and the index too low.", "The remaining notes are on the crystal's structure and ground state.", "One compound that might be among its lowest competing phases, Cu₅Co₁₉O₃₂ (structure by analogy, space group R3m, with 56 atoms in its primitive cell), went uncalculated, so the energy above the hull may be too low.", "The crystal has moments on Cu, which has no U, and in our tests on such compounds the gap in r²SCAN+U was typically a third of HSE06's."]}, "run_times": {"this_property": ["HSE06 single point with band energies (22 atoms, 45 k-points, bands at 10 k-points, spin-polarised): 89 s on 16 vCPUs (Intel Xeon).", "r²SCAN+U single point with independent-particle optics (22 atoms, 256 k-points, 166 bands, k·p interpolation between the k-points, spin-polarised): 49 s on 16 vCPUs (AMD EPYC).", "r²SCAN+U single point with independent-particle optics (22 atoms, 256 k-points, 1 k-point for the optics, 47 empty bands, spin-polarised): 78 s on 16 vCPUs (Intel Xeon).", "Together these used 58 vCPU-minutes."]}}